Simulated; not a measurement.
{"formula": "C16H26FeSe2Si2", "space_group": "P-1", "property": "band gap", "method": {"name": "HSE06, without phonons or spin–orbit coupling, but for the values that name the coupling", "program": "dft", "known_error": "In our tests on crystals of molecules or rare-gas atoms, HSE06's gap was 2 to 4.6 eV narrower than our G₀W₀'s and 3.8 narrower than one measured band gap, though 0.3 above one edge of absorption."}, "notes": ["If this gap lies between the filled and the empty d levels of Fe, HSE06 may overstate it, since in pyrite it sets such levels over 1 eV farther apart than GW does (Zhang and Jiang, 2021, Front. Chem. 9, 747972).", "Coordinates of k are in the reciprocal axes of the conventional cell."], "structure": {"cell": {"a": 6.004, "b": 8.817, "c": 10.008, "alpha": 65.61, "beta": 80.97, "gamma": 80.18}, "sites": [["Fe", "1a", 0, 0, 0], ["Si", "2i", 0.2117, 0.6564, 0.6844], ["C", "2i", 0.0598, 0.8362, 0.2079], ["C", "2i", 0.0745, 0.8834, 0.8589], ["C", "2i", 0.0986, 0.3421, 0.3183], ["C", "2i", 0.1389, 0.0496, 0.7898], ["C", "2i", 0.1643, 0.1047, 0.0976], ["C", "2i", 0.2466, 0.9315, 0.1383], ["C", "2i", 0.3161, 0.8377, 0.522], ["C", "2i", 0.3678, 0.4502, 0.6945], ["H", "2i", 0.0665, 0.7016, 0.2474], ["H", "2i", 0.1283, 0.3577, 0.4169], ["H", "2i", 0.1674, 0.4422, 0.2203], ["H", "2i", 0.1937, 0.2238, 0.3211], ["H", "2i", 0.2625, 0.2095, 0.044], ["H", "2i", 0.2305, 0.9548, 0.5283], ["H", "2i", 0.3096, 0.0804, 0.7474], ["H", "2i", 0.2786, 0.8358, 0.4194], ["H", "2i", 0.3023, 0.3486, 0.7925], ["H", "2i", 0.3449, 0.4274, 0.5982], ["H", "2i", 0.419, 0.8814, 0.1166], ["H", "2i", 0.4503, 0.5556, 0.3012], ["H", "2i", 0.4984, 0.8389, 0.5179], ["Se", "2i", 0.275, 0.6799, 0.8963]], "relaxed_in": "r²SCAN+rVV10", "starting_structure": "a measured one from the Crystallography Open Database"}, "values": {"band_gap_eV": 4.91, "gap_type": "indirect", "valence_top_at": "zone-boundary point k = (0.5, 0.5, 0)", "conduction_bottom_at": "zone-boundary point k = (0.5, 0, 0.5)", "least_direct_gap_eV": 4.95, "least_direct_gap_at": "zone-boundary point k = (0.5, 0.5, 0.5)", "band_gap_with_spin_orbit_eV": 4.88}, "ground_state": {"method": "r²SCAN+rVV10", "program": "dft", "energy_above_hull_meV_per_atom": 130, "band_gap_eV": 3.22, "magnetic_order": "none"}, "notes_on_the_results": {"notes": ["The gap with spin–orbit coupling is HSE06's, less the 0.03 eV that the coupling takes from the gap in r²SCAN on this structure.", "The remaining notes are on the crystal's structure and ground state.", "Its volume ends 6% smaller than in the measured structure from which it began. The calculation leaves out thermal and zero-point expansion."]}, "run_times": {"this_property": ["HSE06 single point with band energies (47 atoms, 12 k-points, bands at 8 k-points): 62 s on 16 vCPUs (Intel Xeon).", "r²SCAN single point, 2 runs (47 atoms): 30 s (96 k-points) and 32 s (24 k-points) on 16 vCPUs (Intel Xeon).", "r²SCAN single point with band energies, 2 runs (47 atoms, 24 k-points): 10 s (bands at 67 k-points) and 17 s (bands at 92 k-points) on 16 vCPUs.", "r²SCAN+SOC single point with band energies (47 atoms, 24 k-points, with a search for the band edges over many further k-points): 21 s on 16 vCPUs (Intel Xeon).", "Together these used 46 vCPU-minutes.", "Of these, the runs added for a study of the band edges with spin–orbit coupling (methods run: r²SCAN, r²SCAN+SOC) used 29 vCPU-minutes.", "A calculation may also rest on runs that weren't added for it."]}}